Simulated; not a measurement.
{"formula": "SiTe", "space_group": "Cm", "property": "Pockels effect", "method": {"name": "r²SCAN perturbation theory for χ⁽²⁾, the Raman tensors and the Born charges, and r²SCAN+rVV10 finite displacements for the vibrations at Γ, in a clamped cell at 0 K and at low optical frequency", "program": "The DFT code, with our own scripts for combining those by Veithen, Gonze and Ghosez's formula", "known_error": "In our tests on three crystals whose gaps in r²SCAN are under 1.5 eV, CdSe's r was 0.9 times the measured one, GaAs's 1.4 times, and CuCl's had the wrong sign."}, "notes": ["r is in Voigt's notation, with x along a, y along b and z normal to both. Symmetry gives the entries that aren't listed, and all change sign in the inverted crystal.", "Each largest value is over all polarisations of the light and directions of the field. The field's sense, which isn't given, is the one that makes r positive, and its parts' signs follow that.", "A field E changes the refractive index n by −n³rE/2.", "The electrons' and the ions' parts are given for the six largest entries only.", "The values leave out spin–orbit coupling.", "The remaining notes are on the crystal's structure and ground state.", "Without spin–orbit coupling, a narrow gap in r²SCAN+rVV10 of a compound of Sb, Te, Hg or Tl can be too wide as well as too narrow."], "caution": "The crystal's structure or ground state is in some doubt; see the notes after the results.", "structure": {"cell": {"a": 4.872, "b": 13.994, "c": 4.088, "beta": 118.09}, "sites": [["Si", "2a", 0, 0, 0], ["Si", "2a", 0.2804, 0, 0.6528], ["Te", "4b", 0.1362, 0.3577, 0.7643]], "relaxed_in": "r²SCAN+rVV10", "starting_structure": "a calculated one from the Alexandria database"}, "values": {"largest_r_pm_per_V": 64.8, "largest_n3r_pm_per_V": 2811, "largest_n3r_over_the_permittivity_along_the_field_pm_per_V": 174, "of_the_largest_r": {"light_polarised": "at θ = 34° from z and φ = 180° from x", "field": "at θ = 31° from z and φ = 180° from x", "electrons_part_pm_per_V": 40.4, "ions_part_pm_per_V": 24.3, "clamped_permittivity_along_the_field": 16.1, "vibrations_that_give_most": [{"frequency_cm-1": 80, "part_pm_per_V": 23.9, "kinetic_energy": "75% on Si and 25% on Te"}]}, "of_the_largest_n3r_over_the_permittivity": {"light_polarised": "at θ = 36° from z and φ = 180° from x", "field": "at θ = 37° from z and φ = −146° from x", "refractive_index": 3.516, "r_pm_per_V": 61.0, "electrons_part_pm_per_V": 38.2, "ions_part_pm_per_V": 22.8, "clamped_permittivity_along_the_field": 15.2, "vibrations_that_give_most": [{"frequency_cm-1": 80, "part_pm_per_V": 22.4, "kinetic_energy": "75% on Si and 25% on Te"}]}, "r_pm_per_V": {"r33": 39.9, "r31": -24.2, "r53": -23.9, "r13": 19.0, "r11": -15.6, "r51": 12.8, "r21": -3.48, "r62": -2.09, "r23": 0.95, "r42": -0.09}, "electrons_parts_pm_per_V": {"r33": 21.4, "r31": -16.8, "r53": -15.9, "r13": 9.5, "r11": -12.2, "r51": 9.83}, "ions_parts_pm_per_V": {"r33": 18.5, "r31": -7.41, "r53": -7.93, "r13": 9.5, "r11": -3.43, "r51": 2.97}, "refractive_indices_for_light_polarised": {"along b": 2.733, "at θ = 42° from z and φ = 0° from x": 3.321, "at θ = 48° from z and φ = 180° from x": 3.525}}, "ground_state": {"method": "r²SCAN+rVV10", "program": "dft", "energy_above_hull_meV_per_atom": 113, "magnetic_order": "none"}, "notes_on_the_results": {"notes": ["The electrons' response keeps r²SCAN's own gap, which is about 0.8 eV on its k-mesh, though a mesh can miss the band edges. The cell is clamped, as above its acoustic resonances, so the part that a piezoelectric strain adds is left out.", "The product n³r is largest for about the same light and field as r.", "The remaining notes are on the crystal's structure and ground state.", "Another structure of this formula, one from Alexandria in space group Cmc2_1, lies 55 meV per atom below the crystal."]}, "run_times": {"this_property": ["r²SCAN DFPT Raman tensors and χ⁽²⁾ with their ground state (4 atoms, 150 k-points, 4,050-point k-mesh for the density and further k-points of its own for the field's response): 11 min on 16 vCPUs (Intel Xeon).", "r²SCAN+rVV10 finite-difference Γ-point phonons with their ground state (4 atoms, 189 k-points): 62 s on 16 vCPUs (Intel Xeon).", "r²SCAN DFPT permittivity and Born charges with their ground state (4 atoms, 189 k-points, 750-point k-mesh for the density and further k-points of its own for the field's response): 90 s on 16 vCPUs (Intel Xeon).", "Together these used 3.6 vCPU-hours."]}}